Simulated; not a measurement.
{"formula": "VMoGaC", "space_group": "P-6m2", "property": "magnetic ground state among collinear orders", "method": {"name": "r²SCAN", "program": "dft", "known_error": "On metals of V to Ni other than oxides and halides in our tests, it told rightly whether a magnet has a net moment or is an antiferromagnet in 82 of 96, made strong magnets' net moments 14% too large on average, and gave moments to 13 of 22 that have no magnetic order. Its competing phases and elements may have used any of our builds. Put on one zero, their energies agreed within 0.13 meV per atom in nine of ten, but about one magnetic run in fifty ended in another state."}, "notes": ["The moments are spins alone, and a site's is that within a sphere whose radius is about 0.4 of its atom's shortest bond.", "Plain r²SCAN's moments in the antiferromagnetic metals that we tested were about right where the measured ones are large, but 1 to 2 μB too high where those are about 2 μB or less. Plain r²SCAN also gives moments, small or large, to many metals that have no magnetic order."], "caution": "Some of these results are doubtful; see the notes after them.", "values": {"magnetic_order": "antiferromagnetic", "kind_of_order_is_decided_in_this_method": true, "net_moment_μB_per_formula_unit": 0.0, "site_moments_μB": {"V": [0.34, -0.34], "Mo": [0.05, -0.05]}, "list_of_orders": [{"order": "the ground state's order (spins opposed in all of the V–V pairs at 4.11 Å and all at 8.80 Å)", "energy_meV_per_magnetic_atom": -6.7}, {"order": "spins opposed in all of the V–V pairs at 4.11 Å and none at 8.80 Å", "energy_meV_per_magnetic_atom": -6.6}, {"order": "spins opposed in none of the V–V pairs at 4.11 Å and all at 8.80 Å", "energy_meV_per_magnetic_atom": -1.2}, {"order": "parallel spins (0.2 μB on V)", "energy_meV_per_magnetic_atom": 0}]}, "structure": {"cell": {"a": 2.991, "c": 12.908}, "sites": [["V", "2g", 0, 0, 0.3408], ["Mo", "2h", "1/3", "2/3", 0.1654], ["Ga", "1a", 0, 0, 0], ["Ga", "1d", "1/3", "2/3", 0.5], ["C", "2i", "2/3", "1/3", 0.2599]], "relaxed_in": "r²SCAN", "starting_structure": "a calculated one from the Open Quantum Materials Database"}, "ground_state": {"method": "r²SCAN", "program": "dft", "energy_above_hull_meV_per_atom": 34}, "notes_on_the_results": {"notes": ["By their coarse meshes of k-points, the list's energies can be several meV off.", "Spins are parallel out to 2.99 Å, and opposed in all of the V–V pairs at 4.11 Å and in all at 5.08 Å. The spins form alternating (001) layers, 4.1 to 8.8 Å apart. DFT often gives a metal weak moments that the real one lacks, so this one's may not be real.", "This is the lowest state found from nine collinear starts. The list's distances and energies, per V, are from rougher runs with fewer k-points, on the structure relaxed from parallel spins. With the full k-points, and relaxed only where that promised a gain, this state lies 6.6 meV per V below parallel spins. Relaxing this order promised next to no gain, so its structure is the one to which the parallel start relaxed. The list leaves out the state without moments, which lies at +3.5."]}}